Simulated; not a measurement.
{"material": "amorphous Zn₆₆Al₃₄ oxide", "family": "amorphous oxide semiconductors", "design": {"base": "Zn", "second": "Al", "second_percent": 34, "third": null, "third_percent": 0, "fourth": null, "fourth_percent": 0}, "nominal_atomic_percent": {"Al": 15.67, "O": 53.92, "Zn": 30.41}, "method": "One cell of this glass, which learned potentials quenched from the melt and DFT then relaxed. One cell's values scatter about the glass's. Springs kept the hot anions from pairing. So fast a quench leaves more disorder than a real glass has, and the composition may really crystallise or unmix. VASP then calculated the cells in r²SCAN+rVV10 at one k-point, without spin. A learned potential proposes how the ions follow a strain or a field, and directions in which it slides are pinned. That can leave one cell's modulus a fifth too high. The moduli are Voigt's averages, an upper bound. Neighbours are counted within 1.32 times the cation's usual distance to its three nearest anions, and their means are over the cations. The mean bond length averages each kind of bond's median. The formation energy is from the elements' crystals and molecules, with no correction. The electrons' responses are plain r²SCAN's. The spectrum is of independent electrons on a finer mesh, with the empty bands raised by HSE06's shift. Tauc's line is fitted where α is 30,000 to 200,000 per cm, and no gap is given where it ends well below the cells' lowest transitions. The index is at 633 nm, from ε∞ in a finite field, with that spectrum's dispersion.", "check_against_measurements": {"summary": "Against measurements on dense films and bulk glasses of oxides and oxynitrides, this method's mean error, and its root-mean-square error in a change, were: density 1% low and 5% (45 cases); Young's modulus 18% low and 21% (29 cases); index 1% high and 3% (34 cases); dielectric constant κ 3% low and 37% (76 cases); Tauc gap 13% low and 23% (31 cases, and 1 with no value). Over amorphous materials of all sorts, they were 1% high and 2% for 50 bond lengths, and 1% high and 13% for 53 coordination numbers. No formation energy or thermal conductivity was compared.", "properties": {"density": {"bar": "met", "least_change_taken_as_resolved": "12%"}, "Young's modulus": {"bar": "missed, with an error in a change of 21% (23% among films), against a bar of 11% and 64% for predicting no change", "least_change_taken_as_resolved": "26%"}, "refractive index": {"bar": "missed, with an error in a change of 4.1% among films, against a bar of 3.5% and 19% for predicting no change", "least_change_taken_as_resolved": "7%"}, "dielectric constant κ": {"bar": "missed, with an error in a change of 37% (45% among films), against a bar of 15% and 90% for predicting no change", "least_change_taken_as_resolved": "57%"}, "mean bond length": {"bar": "missed, with an error in a change of 2.7% among films, against a bar of 2% and 22% for predicting no change", "least_change_taken_as_resolved": "4%"}, "mean coordination number": {"bar": "missed, with an error in a change of 13% (15% among films), against a bar of 10% and 69% for predicting no change", "least_change_taken_as_resolved": "17%"}}}, "atoms_in_the_cell": {"Al": 16, "O": 55, "Zn": 31}, "density_g_per_cm3": 4.694, "youngs_modulus_gpa": 117.491, "mean_coordination": 4.298, "mean_bond_length_angstrom": 1.922, "formation_energy_ev_per_atom": -2.208, "bulk_modulus_gpa": 122.56, "shear_modulus_gpa": 43.832, "failures": [], "structure_from_the_learned_potential": {"cubic_cell_side_angstrom": 10.584, "positions_angstrom": {"Al": [[4.296, 2.722, 10.261], [2.296, 4.78, 0.899], [6.102, 4.66, 8.536], [1.952, 9.949, 9.188], [6.412, 7.786, 8.726], [4.4, 6.26, 3.759], [6.527, 8.005, 5.73], [2.851, 4.569, 8.617], [4.233, 9.29, 7.07], [8.569, 6.424, 9.909], [7.486, 2.653, 3.235], [0.238, 10.276, 4.077], [0.741, 4.784, 6.273], [5.974, 0.461, 5.491], [0.551, 10.181, 1.14], [10.147, 0.086, 6.945]], "O": [[4.385, 4.482, 3.922], [1.214, 8.357, 9.244], [9.654, 5.978, 8.556], [1.963, 0.043, 0.246], [0.276, 0.644, 2.559], [9.699, 0.044, 0.209], [4.52, 1.158, 0.462], [6.892, 9.599, 4.978], [2.681, 1.685, 3.264], [0.672, 8.524, 1.659], [5.248, 6.964, 5.099], [3.219, 2.8, 8.827], [9.905, 6.173, 3.329], [5.895, 1.108, 7.123], [2.7, 6.793, 3.822], [0.57, 6.654, 6.012], [4.092, 9.306, 2.059], [1.265, 3.996, 4.728], [5.853, 3.057, 9.507], [9.452, 2.936, 10.415], [5.926, 8.743, 7.314], [6.651, 3.088, 1.638], [9.924, 8.982, 6.922], [4.355, 5.381, 9.127], [2.58, 6.539, 1.003], [4.395, 10.193, 5.566], [0.005, 0.788, 5.414], [7.972, 6.991, 5.616], [8.926, 1.176, 7.678], [3.298, 7.835, 6.906], [6.845, 0.289, 9.966], [3.578, 10.108, 8.506], [5.327, 8.171, 10.1], [9.285, 3.085, 2.823], [9.73, 6.32, 0.647], [9.561, 9.079, 3.838], [7.64, 8.609, 1.759], [1.768, 9.425, 4.324], [7.677, 3.783, 7.941], [5.145, 4.211, 6.922], [1.605, 4.791, 9.855], [0.405, 3.423, 7.572], [7.159, 5.395, 10.114], [3.011, 1.989, 6.03], [7.133, 4.304, 3.9], [7.741, 0.942, 2.444], [6.453, 6.297, 7.795], [9.493, 4.577, 5.898], [3.797, 3.874, 0.906], [2.415, 5.047, 7.021], [5.146, 6.426, 2.134], [0.869, 0.466, 8.219], [6.372, 1.898, 4.514], [8.014, 8.015, 9.423], [1.126, 4.245, 2.048]], "Zn": [[1.175, 5.609, 3.613], [9.787, 4.739, 1.87], [9.939, 1.343, 9.35], [9.109, 2.962, 6.856], [4.244, 6.099, 6.791], [1.744, 2.062, 7.424], [10.412, 4.266, 9.258], [6.385, 1.194, 1.071], [4.314, 6.578, 0.089], [3.078, 3.251, 4.542], [4.965, 10.15, 9.878], [9.362, 1.624, 1.506], [4.485, 2.366, 7.247], [7.809, 9.822, 3.33], [5.365, 4.423, 2.121], [8.082, 9.52, 0.034], [8.269, 5.627, 7.129], [3.304, 0.516, 1.841], [8.531, 5.407, 4.421], [5.71, 8.291, 1.682], [2.879, 0.422, 4.764], [2.533, 8.241, 2.459], [7.585, 3.586, 10.544], [2.091, 7.82, 5.454], [0.225, 7.512, 7.838], [7.09, 1.661, 8.471], [9.458, 7.74, 2.257], [0.935, 7.196, 0.146], [9.67, 7.86, 5.349], [0.787, 2.619, 3.273], [5.892, 3.803, 5.236]]}}, "structure_relaxed_by_dft": {"cubic_cell_side_angstrom": 10.57, "positions_angstrom": {"Al": [[4.284, 2.716, 10.255], [2.292, 4.773, 0.913], [6.089, 4.655, 8.526], [1.95, 9.938, 9.164], [6.405, 7.777, 8.714], [4.394, 6.256, 3.751], [6.516, 7.992, 5.72], [2.841, 4.566, 8.615], [4.229, 9.286, 7.058], [8.552, 6.414, 9.9], [7.483, 2.655, 3.233], [0.239, 10.261, 4.06], [0.732, 4.766, 6.266], [5.979, 0.461, 5.495], [0.546, 10.163, 1.125], [10.134, 0.085, 6.918]], "O": [[4.381, 4.481, 3.915], [1.222, 8.344, 9.237], [9.637, 5.97, 8.549], [1.953, 0.056, 0.232], [0.275, 0.639, 2.542], [9.687, 0.038, 0.194], [4.508, 1.157, 0.465], [6.893, 9.585, 4.984], [2.67, 1.691, 3.26], [0.672, 8.512, 1.654], [5.231, 6.957, 5.099], [3.204, 2.799, 8.825], [9.899, 6.173, 3.322], [5.876, 1.079, 7.134], [2.698, 6.786, 3.819], [0.571, 6.628, 6.004], [4.089, 9.303, 2.044], [1.259, 3.981, 4.728], [5.83, 3.061, 9.495], [9.447, 2.914, 10.404], [5.915, 8.722, 7.302], [6.655, 3.077, 1.632], [9.934, 8.963, 6.899], [4.345, 5.385, 9.1], [2.58, 6.528, 1.017], [4.403, 10.169, 5.545], [0.001, 0.798, 5.387], [7.957, 6.982, 5.597], [8.908, 1.162, 7.65], [3.279, 7.837, 6.911], [6.835, 0.298, 9.962], [3.571, 10.11, 8.485], [5.319, 8.166, 10.081], [9.274, 3.075, 2.831], [9.712, 6.303, 0.648], [9.553, 9.065, 3.829], [7.631, 8.594, 1.762], [1.768, 9.416, 4.31], [7.672, 3.758, 7.954], [5.147, 4.206, 6.915], [1.6, 4.798, 9.853], [0.392, 3.415, 7.568], [7.148, 5.382, 10.114], [3.016, 1.984, 6.027], [7.112, 4.317, 3.866], [7.727, 0.94, 2.448], [6.469, 6.283, 7.795], [9.467, 4.562, 5.884], [3.798, 3.879, 0.906], [2.402, 5.036, 7.017], [5.143, 6.423, 2.128], [0.866, 0.458, 8.189], [6.407, 1.908, 4.543], [8.005, 8.005, 9.41], [1.117, 4.233, 2.052]], "Zn": [[1.176, 5.602, 3.614], [9.765, 4.731, 1.874], [9.93, 1.334, 9.322], [9.083, 2.942, 6.833], [4.212, 6.09, 6.778], [1.743, 2.066, 7.416], [10.396, 4.261, 9.254], [6.361, 1.18, 1.091], [4.297, 6.584, 0.079], [3.077, 3.247, 4.534], [4.953, 10.144, 9.867], [9.34, 1.617, 1.496], [4.484, 2.359, 7.247], [7.803, 9.811, 3.335], [5.382, 4.424, 2.113], [8.07, 9.509, 0.035], [8.262, 5.616, 7.112], [3.272, 0.526, 1.828], [8.515, 5.412, 4.404], [5.707, 8.285, 1.674], [2.888, 0.425, 4.753], [2.531, 8.237, 2.458], [7.578, 3.565, 10.517], [2.086, 7.816, 5.444], [0.24, 7.496, 7.827], [7.083, 1.654, 8.462], [9.439, 7.73, 2.248], [0.937, 7.175, 0.148], [9.666, 7.833, 5.33], [0.762, 2.607, 3.293], [5.89, 3.819, 5.227]]}}, "run_times": ["melt and quench on the learned potential PET-MAD-S 1.6 (with VASP's single points, to correct its pressure), 6 runs (102 atoms): 3,200 to 4,021 s each on 16 vCPUs (AMD EPYC).", "r²SCAN+rVV10 relaxation in VASP, 6 runs (102 atoms): 488 to 2,297 s each on 16 vCPUs (AMD EPYC, Intel Xeon).", "r²SCAN response to a field in VASP, 4 runs (102 atoms): 940 to 2,223 s each on 16 vCPUs (AMD EPYC, Intel Xeon).", "r²SCAN+rVV10 force constants in VASP, 4 runs (102 atoms): 1,220 to 1,595 s each on 16 vCPUs (AMD EPYC, Intel Xeon).", "r²SCAN+rVV10 elastic constants in VASP, 6 runs (102 atoms): 1,533 to 2,705 s each on 16 vCPUs (AMD EPYC).", "HSE06 levels in VASP, 4 runs (102 atoms): 172 to 358 s each on 16 vCPUs (AMD EPYC, Intel Xeon).", "r²SCAN optical spectrum in VASP, 4 runs (102 atoms): 875 to 1,266 s each on 16 vCPUs (AMD EPYC, Intel Xeon)."]}